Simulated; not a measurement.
{"formula": "Cr2V4Se9", "space_group": "C2/c", "property": "Bader charges", "method": {"name": "r²SCAN, with Bader's analysis of the density", "program": "our DFT code", "known_error": "In our tests on over 100 crystals, our DFT code's and VASP's mean charges of an element differed by 0.01 e in the median, and by about 0.3 e at most, in perchlorates, where our DFT code's match a calculation with all the electrons."}, "notes": ["A Bader charge is not an oxidation state: in a salt it's usually smaller, and in an alloy it also counts how the atoms share the space.", "Our own script averages the atoms' charges, and gives any maximum of the density on a bond between two like atoms of a non-metal or metalloid to those atoms.", "Electrons between the atoms, as in an electride, count as an atom's unless the density has a maximum there.", "The remaining notes are on the crystal's structure and ground state.", "Without a U, r²SCAN can turn an insulating sulfide or selenide with moments into a metal, as r²SCAN did GaV₄S₈ in our tests, though most such metals had no gap in HSE06 either.", "r²SCAN can give a metal moments that are too large, or that the real one lacks, and can choose the wrong order."], "structure": {"cell": {"a": 10.94, "b": 6.489, "c": 16.976, "beta": 90.66}, "sites": [["Cr", "8f", 0.0015, 0.0032, 0.157], ["V", "8f", 0.156, 0.4976, 0.5046], ["V", "8f", 0.1695, 0.4979, 0.3259], ["Se", "4e", 0, 0.3124, 0.25], ["Se", "8f", 0.003, 0.3425, 0.9101], ["Se", "8f", 0.1598, 0.1563, 0.753], ["Se", "8f", 0.1689, 0.1804, 0.4172], ["Se", "8f", 0.1735, 0.1601, 0.0803]], "relaxed_in": "r²SCAN", "starting_structure": "a calculated one from the Alexandria database"}, "values": {"mean_charges_e": {"Cr": 1.24, "V": 1.37, "Se": -0.88}, "mean_basin_volumes_Å3": {"Cr": 10.8, "V": 10.7, "Se": 26.3}}, "ground_state": {"method": "r²SCAN", "program": "our DFT code", "energy_above_hull_meV_per_atom": 44, "magnetic_order": "ferromagnetic"}, "run_times": {"this_property": ["Our DFT code, r²SCAN single point with Bader charges (30 atoms, 192 k-points, spin-polarised): 3.0 min on 16 vCPUs (AMD EPYC)."]}}